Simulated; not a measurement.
{"formula": "Sc2Zr5Al", "space_group": "Amm2", "property": "electric field gradients and quadrupole couplings", "method": {"name": "r²SCAN", "program": "dft", "known_error": "In our tests on 74 crystals, 83 quadrupole couplings of various elements lay typically 10% from the measured ones, and within 25% four times in five, though small ones can be far off."}, "notes": ["The gradients are for atoms at rest. Vzz is the tensor's principal value of largest size. A coupling is the size of eQVzz/h, for the isotope's tabulated quadrupole moment Q (Stone, IAEA, INDC(NDS)-0833, 2021). A site's number counts its element's sites in the structure's order."], "caution": "Some of these results are doubtful; see the notes after them.", "values": {"sites": {"Sc1": {"Vzz_1e21_V_per_m2": 1.05, "asymmetry": 0.23, "isotope": "45Sc", "quadrupole_coupling_size_MHz": 5.6, "highest_NQR_line_MHz": 1.19}, "Sc2": {"Vzz_1e21_V_per_m2": -1.85, "asymmetry": 0.65, "isotope": "45Sc", "quadrupole_coupling_size_MHz": 9.84, "highest_NQR_line_MHz": 2.02}, "Zr1": {"Vzz_1e21_V_per_m2": 6.57, "asymmetry": 0.39, "isotope": "91Zr", "quadrupole_coupling_size_MHz": 27.9, "highest_NQR_line_MHz": 8.15}, "Zr2": {"Vzz_1e21_V_per_m2": 3.14, "asymmetry": 0.61, "isotope": "91Zr", "quadrupole_coupling_size_MHz": 13.4, "highest_NQR_line_MHz": 3.77}, "Zr3": {"Vzz_1e21_V_per_m2": 3.85, "asymmetry": 0.94, "isotope": "91Zr", "quadrupole_coupling_size_MHz": 16.4, "highest_NQR_line_MHz": 4.38}, "Al": {"Vzz_1e21_V_per_m2": -0.54, "asymmetry": 0.8, "Vzz_axis": "along a", "isotope": "27Al", "quadrupole_coupling_size_MHz": 1.9, "highest_NQR_line_MHz": 0.52}}}, "structure": {"cell": {"a": 5.036, "b": 6.467, "c": 11.105}, "sites": [["Sc", "2a", 0, 0, 0], ["Sc", "2b", 0.5, 0, 0.338], ["Zr", "2a", 0, 0, 0.5082], ["Zr", "4d", 0, 0.2384, 0.7594], ["Zr", "4e", 0.5, 0.2439, 0.5847], ["Al", "2b", 0.5, 0, 0.8391]], "relaxed_in": "r²SCAN", "starting_structure": "a calculated one from the Open Quantum Materials Database"}, "ground_state": {"method": "r²SCAN", "program": "dft", "energy_above_hull_meV_per_atom": 83, "magnetic_order": "none"}, "notes_on_the_results": {"notes": ["By Löwdin's projections, Al's p orbital along the axis of Vzz holds 0.90 electrons, and the two across it 0.88 each on average. These counts move charge from anions to cations, so they compare only between sites with like neighbours, and to about 0.03 electron. In our tests an imbalance of under 0.2 electron followed the gradient poorly.", "At Sc1, Sc2, Zr1, Zr2 and Zr3, a coarser mesh of k-points may change the gradient by up to a quarter, or by 0.04 × 10²¹ V/m² where it is small.", "Where the asymmetry is near 1, Vzz's sign and axis say little."]}, "run_times": {"this_property": ["r²SCAN single point with electric field gradients, 2 runs (8 atoms): 16 s (1,100 k-points) and 21 s (2,160 k-points) on 16 vCPUs (AMD EPYC).", "r²SCAN single point (8 atoms, 504 k-points): 34 s on 4 vCPUs (AMD EPYC).", "Together these used 12 vCPU-minutes."]}}